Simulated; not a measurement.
{"fragment": "NH3", "formula": "H3N", "covered_by": "hfac*, 2 in the cell, or 1.3 a nm²", "abbreviations": {"hfac": "hexafluoroacetylacetonate, C5HO2F6"}, "face": "Rh(111)", "about": "Part of a network of reactions for the thermal atomic layer deposition of Rh on itself. The slab was cut from the crystal at rev-vdW-DF2's lattice (a = 3.811 Å), and is 6.6 Å thick, with its lowest 50% of atoms held. In rev-vdW-DF2's tests of this slab with Cl, CO and an adatom, a finer k-mesh than the energies' moved an energy of adsorption by up to 0.01 eV (0.6%), a wider cell (where the site was the same) by 0.04 eV (2.1%), and more held layers by 0.06 eV (3.0%), where the percentages are of those energies' mean size. The clean slab has no moment in rev-vdW-DF2, but r²SCAN+rVV10 has a magnetic state that is 3 meV an atom lower, which isn't used.", "method": "Plane-wave PAW DFT in our DFT code. rev-vdW-DF2 made the structures and vibrations, from starts that learned potentials proposed, and r²SCAN+rVV10, optB88-vdW and RPBE are single points on those structures. optB88-vdW is close kin to rev-vdW-DF2, so their agreement shows little. RPBE has no dispersion, so it binds large fragments too weakly, to the slab and to each other. A star marks what is adsorbed. Energies are electronic, with no zero-point energy unless they say so. PET-MAD ran with D3 dispersion. The slab is Rh100, with its lowest 50 atoms held, in a cell of 1.57 nm² by 25 Å, with a dipole correction. Its k-mesh is 2×2 shifted for structures and 3×3 for energies, which are extrapolated from a Gaussian smearing of 0.2 eV. Each energy had a search for lower electronic states. rev-vdW-DF2's also tested for a magnet, and the other methods have spin only where it found one. In a bond or a structure the slab's atoms are marked (s) and the layer's (l), and z is from the slab's highest atom under the layer alone. Atoms count as bonded within 1.22 times the sum of their covalent radii plus 0.1 Å, and hollows of different stacking aren't told apart. Wavenumbers are with the slab held still, so by the reduced mass the stretch of a bond to one of its atoms is too low, by up to about half where that atom is much the lighter. The layer is held still too, so the stretch of a heavy atom's bond to one of its light atoms can be several times too low. The layer's copies are spectators, and whatever the equation names is added to them. Every structure has that same count, which stay whole on the slab but are arranged anew, and its energy is taken against the layer alone, as its own search arranged it, which needn't be the lowest way. What is added can squeeze the spectators into the rest of a small cell, which can cost more than on a wide face at this coverage. Only a metal atom that is added, bare or in a complex, may bond to spectators, and not if one of its ligands is their like. Any other bond to one counts as another species, and so as another step. Whether such a layer would form, or last at a process's temperature, isn't tested here.", "the_layer_alone_in_rev-vdW-DF2": {"copies_by_their_bonds": {"C to 1 Rh (×3); O to 1 Rh; O to 2 Rh": 2}}, "known_errors": ["Against 9 binding energies of H, O and small molecules on Ru, Rh and Ir, derived from measurements, the mean absolute error was 0.33 eV (29% of the mean size) in rev-vdW-DF2, 0.49 (43%) in r²SCAN+rVV10, 0.33 (29%) in optB88-vdW and 0.29 (25%) in RPBE. In rev-vdW-DF2, all of them were too strong. RPBE's error is mostly that of NH₃ and two alkanes, which it binds too weakly or not at all. In rev-vdW-DF2, 7 differences between them of over 0.2 eV (0.61 on average) were 25% off, and 100% had the right sign. So rev-vdW-DF2 missed our pass mark (0.2 eV and 25%, with differences under 50% off and 85% right in sign). Trends between faces are barely tested. No measured case had a halogen, a precursor or a large ligand, or was on Mo or a compound.", "That check is of clean faces. Among spectators only two values were checked, water's binding among O on Ru and CO's barrier to burning among O on Rh (with 0.44 of a layer, against the measured 0.5), and the mean absolute error was 0.18 eV (20% of the mean size) in rev-vdW-DF2, 0.33 (37%) in r²SCAN+rVV10, 0.18 (21%) in optB88-vdW and 0.27 (30%) in RPBE. These are too few for a pass.", "A lower arrangement may exist. A fragment that is no step's reactant has seldom had such a start.", "Of 161 random states and tops on covered faces, a search twice as long from another seed found one lower by over 0.1 eV for 29 (18%), by 1.12 eV at most, and only a higher one for 25. It found one for 1 of the 2 that had none.", "In 14 random cases with no spin in the narrower cells, VASP's r²SCAN+rVV10 gave the saddles' heights over their two ends within 0.008 eV of this program's on average (1.0% of their mean size), and 0.04 eV at worst."], "search": "The learned potential PET-MAD relaxed 69 starts, and then 32 changes to the lowest. Another learned potential relaxed the lowest again. DFT relaxed 3 of the proposed structures.", "reaction": "NH3(g) → NH3*", "its_energy_eV": {"covered": {"rev-vdW-DF2": -1.66, "r²SCAN+rVV10": -1.8, "optB88-vdW": -1.68, "RPBE": -0.99, "range": "0.81 eV, 53% of their mean size (0.14 eV without RPBE)", "signs": "agree"}, "clean": {"rev-vdW-DF2": -1.14, "r²SCAN+rVV10": -1.26, "optB88-vdW": -1.13, "RPBE": -0.59}}, "rise_from_the_clean_face_eV": {"rev-vdW-DF2": -0.52, "r²SCAN+rVV10": -0.54, "optB88-vdW": -0.55, "RPBE": -0.4, "range": "0.15 eV, 30% of their mean size (0.03 eV without RPBE)", "signs": "agree"}, "in_rev-vdW-DF2": {"bonded": "N to 1 Rh", "bonded_on_the_clean_face": "N to 1 Rh", "bonds_to_the_slab_Å": {"N1–Rh(s)": [2.12]}, "own_bonds_Å": {"N1–H2": 1.03, "N1–H3": 1.03, "N1–H4": 1.02}, "bader_charge_e": 0.26, "bader_charges_e": {"N1": -1.01, "H2": 0.44, "H3": 0.43, "H4": 0.39}, "work_function_eV": {"the_layer_alone": 5.93, "with_it": 5.6}, "wavenumbers_cm-1": "149 201 251 391 696 772 1206 1580 1600 3223 3330 3426", "to_the_nearest_spectators_Å": ["H2–O(l) 1.94", "H3–O(l) 2.03"], "structure_Å": "N1 0.00 0.00 1.98; H2 0.98 -0.10 2.29; H3 -0.39 0.90 2.29; H4 -0.55 -0.76 2.39; Rh(s) 0.01 -0.13 -0.14; O(l) 2.81 -0.55 1.83; O(l) -1.56 2.49 1.80"}, "notes": ["Some of the clean face's values are from a cell of another width."], "run_times": ["a search for a fragment's layers with the learned potential PET-MAD (184 atoms): 4,902 s on 16 vCPUs (AMD EPYC).", "anneals by molecular dynamics, and relaxations with a learned potential, and not DFT (128 atoms): 99 s on one shared H100.", "relaxations with a learned potential, and not DFT, 2 runs (128 to 132 atoms): 2 s each on one shared H100.", "rev-vdW-DF2 relaxation of a slab in our DFT code, 7 runs (128 to 132 atoms): 192 to 552 s each on 16 vCPUs (AMD EPYC, Intel Xeon).", "rev-vdW-DF2 single point on a slab in our DFT code, with a search for lower electronic states, 4 runs (128 to 132 atoms): 104 to 2,424 s each on 16 vCPUs (AMD EPYC, Intel Xeon).", "a search for a fragment's poses with the learned potential PET-MAD (104 atoms): 98 s on 16 vCPUs (AMD EPYC).", "a search for a fragment's poses among spectators with the learned potential PET-MAD (132 atoms): 302 s on 16 vCPUs (AMD EPYC).", "r²SCAN+rVV10 single point on a slab in our DFT code, with a search for lower electronic states, 2 runs (128 to 132 atoms): 411 to 762 s each on 16 vCPUs (AMD EPYC, Intel Xeon).", "optB88-vdW single point on a slab in our DFT code, with a search for lower electronic states, 2 runs (128 to 132 atoms): 123 to 548 s each on 16 vCPUs (AMD EPYC, Intel Xeon).", "RPBE single point on a slab in our DFT code, with a search for lower electronic states, 2 runs (128 to 132 atoms): 91 to 187 s each on 16 vCPUs (AMD EPYC).", "rev-vdW-DF2 force constants of an adsorbate by finite differences in our DFT code (132 atoms): 1,019 s on 16 vCPUs (Intel Xeon)."]}